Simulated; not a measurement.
{"formula": "LaRhPtIn", "space_group": "P-3m1", "property": "plasma frequency and Fermi velocity", "method": {"name": "r²SCAN", "program": "The DFT code and BoltzTraP2 26.3.1", "known_error": "In our tests on 28 metals, its plasma frequencies missed the measured ones by 13% in the median and were mostly too high, most of all in the magnets Fe and FeSn, at 1.7 and 2.6 times the measured."}, "notes": ["BoltzTraP2 interpolated the bands from 396 irreducible k-points. The sums over the Fermi surface are at 300 K, without spin–orbit coupling. The plasma frequency is Drude's, unscreened. All electrons are taken to have one mean free path λ, which isn't calculated. Correlations that make electrons heavier are left out."], "values": {"plasma_frequency_eV": 3.89, "rms_fermi_velocity_1e5_m_per_s": 4.82, "resistivity_times_mean_free_path_1e-16_ohm_m2": 16.8, "lowest_plasma_frequency_eV": 3.14, "highest_plasma_frequency_eV": 4.22, "resistivity_times_mean_free_path_along_best_axis_1e-16_ohm_m2": 14.9, "resistivity_times_mean_free_path_along_worst_axis_1e-16_ohm_m2": 22.4}, "structure": {"cell": {"a": 4.594, "c": 9.402}, "sites": [["La", "2d", "1/3", "2/3", 0.2426], ["Rh", "2d", "1/3", "2/3", 0.9245], ["Pt", "2d", "1/3", "2/3", 0.5814], ["In", "1a", 0, 0, 0], ["In", "1b", 0, 0, 0.5]], "relaxed_in": "r²SCAN", "starting_structure": "a calculated one from the Open Quantum Materials Database"}, "ground_state": {"method": "r²SCAN", "program": "dft", "energy_above_hull_meV_per_atom": 68, "magnetic_order": "none"}, "notes_on_the_results": {"notes": ["The plasma frequency is 4.22 eV in the ab plane and 3.14 along c, with a root mean square of 3.89. On their own k-mesh, these sums have 0.54 states per eV and atom at the Fermi level.", "The resistivity times λ is 14.9 × 10⁻¹⁶ Ω m² in the ab plane and 22.4 along c, with a harmonic mean of 16.8."]}, "run_times": {"this_property": ["r²SCAN single point with band energies (8 atoms, 375 k-points, bands at 58 k-points): 19 s on 4 vCPUs (Intel Xeon).", "r²SCAN single point with band energies, 4 runs (8 atoms, 375 k-points): from 9 s (bands at 144 k-points) to 21 s (bands at 320 k-points) on 16 vCPUs (Intel Xeon), summing to 66 s.", "BoltzTraP2, band interpolation and Boltzmann transport, 3 runs (8 atoms): from 5 s (4 bands, 58 irreducible k-points) to 5 s (4 bands, 396 irreducible k-points) on 4 vCPUs (Intel Xeon), summing to 15 s.", "Together these used 20 vCPU-minutes."]}}